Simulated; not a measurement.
{"formula": "Lu2Ge2O7", "space_group": "P-1", "property": "point defect", "of": {"defect": "Ge on Lu's site", "site": ["Lu", "2i", 0.2313, 0.4462, 0.2434]}, "method": {"name": "r²SCAN supercell at one k-point, searched from several starting structures in PBEsol, corrected for its size, and set against HSE06's band edges", "program": "VASP 6.6.1, with our DFT code for the band edges and the permittivity, and pydefect 0.10.1 for the correction"}, "notes": ["Charges from +1 to −1 were calculated, in a supercell of 88 atoms whose images lie 9.9 Å apart. There, at one mean-value k-point, away from Γ, VASP relaxed twelve defect structures with PBEsol, and then, with r²SCAN, the best at each charge that the defect held. A relaxation stops, often at its first step in the second functional, once it is predicted to gain under 4 meV more in the first or 8 meV in the second, and that gain is counted. One that runs out of steps may have up to 50 meV left. The size correction (after Kumagai and Oba) uses a static permittivity of 11.0 to 14.9 by axis. Of two sites it is on the one that is lowest at a charge of +1, by 0.16 eV in PBEsol. Its other charges were started only there, and on another site its levels may differ.", "The remaining notes are on the crystal's structure and ground state.", "The gap in r²SCAN is typically 20 to 30% too narrow, by our tests."], "caution": "Some of these results are doubtful; see the notes after them.", "structure": {"cell": {"a": 6.583, "b": 6.795, "c": 6.824, "alpha": 83.87, "beta": 63.16, "gamma": 82.19}, "sites": [["Lu", "2i", 0.2313, 0.4462, 0.2434], ["Lu", "2i", 0.2447, 0.8444, 0.8366], ["Ge", "2i", 0.2302, 0.9387, 0.3514], ["Ge", "2i", 0.298, 0.3336, 0.7299], ["O", "2i", 0.0385, 0.9008, 0.6403], ["O", "2i", 0.1369, 0.1613, 0.9271], ["O", "2i", 0.1435, 0.4632, 0.5959], ["O", "2i", 0.2555, 0.7657, 0.1692], ["O", "2i", 0.3516, 0.5114, 0.87], ["O", "2i", 0.3921, 0.1442, 0.2453], ["O", "2i", 0.4481, 0.7937, 0.4518]], "relaxed_in": "r²SCAN", "starting_structure": "a calculated one from the Open Quantum Materials Database"}, "values": {"host_band_gap_eV": 5.3, "stable_charges": [1, -1], "transition_levels": [{"charges": "+1/-1", "above_valence_band_eV": 2.99, "below_conduction_band_eV": 2.31}], "formation_energy_with_fermi_level_at_valence_band_top_eV": {"+1": -1.39, "0": 1.83, "-1": 4.6}, "formation_energy_with_fermi_level_in_mid_gap_eV": 1.27, "growth_for_these_energies": {"favours_the_defect": "most", "chemical_potentials_from_elements_at_0_K_eV": {"Ge": 0.0, "Lu": -5.83}, "in_equilibrium_with": ["the phases into which the crystal would decompose, in its place", "elemental Ge", "solid GeO₂ from the Materials Project", "solid Lu₆Ge₄O₁₇ from the Materials Project"]}, "opposite_growth": {"chemical_potentials_from_elements_at_0_K_eV": {"Ge": -3.25, "Lu": -8.27}, "in_equilibrium_with": ["the phases into which the crystal would decompose, in its place", "O₂ gas at 1000 K and 1 bar", "solid GeO₂ from the Materials Project", "solid Lu₆Ge₄O₁₇ from the Materials Project"], "adds_to_formation_energy_eV": 0.81}, "capture_of_a_carrier": {"charge_before": -1, "captures": "hole", "zero_phonon_line_eV": 2.77, "relaxation_energy_eV": 1.22, "mean_phonon_energy_meV": 53, "huang_rhys_factor": 23.0, "classical_barrier_to_nonradiative_capture_eV": 0.49, "emission_peak_if_radiative_eV": 1.54, "emission_width_at_300_K_eV": 0.68}}, "ground_state": {"method": "r²SCAN", "program": "our DFT code", "energy_above_hull_meV_per_atom": 46, "magnetic_order": "none"}, "notes_on_the_results": {"notes": ["Aligned by the mean electrostatic potential, HSE06's valence-band top lies 0.82 eV below r²SCAN's, and its conduction-band bottom 0.33 eV above r²SCAN's, whose gap is 4.15 eV with the supercell's settings. Unless it is said below, a deep level stays put while those edges move, so its depth changes by that edge's shift.", "The level (+1/−1) takes more than one electron at once (negative U), and there the charge 0 lies 0.23 eV higher.", "At a charge of +1, it has 5 O at 1.85 to 1.98 Å, where Lu had 6 O at 2.18 to 2.54 Å (of which 1 O is now 3.06 Å away), and lies 0.3 Å off the site. At a charge of −1, it has 3 O at 2.03 to 2.10 Å, where Lu had 6 O at 2.18 to 2.54 Å (of which 3 O are now 2.50 to 3.06 Å away), and lies 0.3 Å off the site.", "These energies put the crystal 5 meV per atom above its competing phases of other formulas, which is within the functional's error, so it is taken as level with them, which narrows the chemical potentials' range or fixes them.", "At a charge of −1 the defect can capture a hole from the valence-band top, which frees 2.77 eV. The atoms then move, by 3.8 amu^½ Å in mass-weighted distance, and give 1.22 eV to phonons, so the emission peaks at 1.54 eV. Of that relaxation, 0.35 eV is the correction for the cell's size, mostly for the ions' polarisation beyond it. The motion and its forces are only those within the cell. By the forces that set off that motion, the phonons' mean energy is 53 meV, and so the Huang–Rhys factor is 23. That makes the band 0.60 eV wide at half its height in the cold, and 0.68 eV at 300 K. The two states' parabolas cross 0.49 eV up, which is the classical barrier to capture without light. Any error in HSE06's gap passes into these energies. This capture is at the level (0/−1), 2.77 eV above the valence-band top and 2.54 eV below the conduction-band bottom. That isn't among the levels above, since the state at a charge of 0 misses being stable by 0.23 eV where it comes nearest. In that state, with one unpaired electron and 59% of the atoms' spin on one Ge and one O, it has 4 O at 1.93 to 2.10 Å, where Lu had 6 O at 2.18 to 2.54 Å (of which 2 O are now 2.66 to 2.99 Å away), and lies 0.3 Å off the site. Stiff modes rule the phonons' mean energy, so the Huang–Rhys factor is a lower bound. The hole is taken from its band's edge, though by this method it first traps itself in this crystal, by 0.93 eV, which would lower the zero-phonon line by as much. In our tests in GaN, this method's emission peaks were 0.15 to 0.9 eV too low.", "O₂ is taken as no richer than at 1000 K and 1 bar, and all else is at 0 K. With the Fermi level less than 1.39 eV above the valence-band top, or less than 0.71 eV below the conduction-band bottom, its energy is below zero, so it would form until it had pushed the Fermi level back.", "Only the nearest neighbours are listed, so longer bonds may be left out. HSE06 often makes so wide a gap too narrow, by a few tenths of an eV or, in the widest, by over 2 eV, so levels may lie further from one edge or both than is given, and one just inside the true gap may be missed. The edges' error also passes into the formation energies of charged states, and of those with a shallow or localised carrier.", "The remaining notes are on the crystal's structure and ground state.", "The crystal's relaxation began in space group P1 with 22 atoms in the primitive cell, and ended within 0.03 Å of the higher symmetry of space group P-1.", "The crystal lies 46 meV per atom above another structure of this formula, one built by analogy with a form of Ho₂Ge₂O₇, in space group Fd-3m.", "Another structure of this formula, a measured one (COD 1563634) in space group P4_12_12, lies 28 meV per atom below the crystal."], "on_the_method": {"known_error": "This sort of defect wasn't checked systematically, but donors' levels deeper than 0.1 eV were 0.4 eV from measured ones on average, and anion vacancies' 0.6 eV; formation energies were 0.5 eV off for Schottky and Frenkel pairs, nearly all in halides, and a like calculation of neutral oxygen vacancies was 0.8 eV off."}}, "run_times": {"this_property": ["Our DFT code, r²SCAN single point (22 atoms, 36 k-points): 20 s on 4 vCPUs (AMD EPYC).", "Our DFT code, r²SCAN single point (22 atoms, 180 k-points): 25 s on 16 vCPUs (AMD EPYC).", "Our DFT code, HSE06 single point with band energies (22 atoms, 3×3×3 k-mesh, bands at 1 k-point): 1.9 min on 16 vCPUs (AMD EPYC).", "Our DFT code, r²SCAN single point with band energies (22 atoms, 80 k-points, bands at 4 k-points): 16 s on 16 vCPUs (AMD EPYC).", "Our DFT code, r²SCAN DFPT Γ-point phonons, permittivity and Born charges with their ground state (22 atoms, 36 k-points, further k-points of its own for the field's response): 54 s on 16 vCPUs (AMD EPYC).", "pydefect, finite-size charge corrections, 12 runs: 2 to 4 s each on 4 vCPUs, summing to 30 s.", "Its runs, timed or not, include those on the perfect crystal, and any on an element, but not those behind its hull of competing phases."]}}